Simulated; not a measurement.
{"property": "formation energy and charge levels of a defect in a 2D semiconductor or insulator", "host": "monolayer GaS (GaSe type)", "formula": "GaS", "defect": "As on a site of Ga", "symbol": "As_Ga", "series": ["Atoms on a site of Ga, in monolayer GaS, with what is put in changing", "Monolayers with As on the site of a cation, with the host changing"], "method": "Plane-wave PAW DFT in our DFT code, on a free-standing monolayer that repeats only in its plane, with no symmetry and no vibrations. r²SCAN+rVV10 made 85 rough relaxations in a cell of 48 sites at one k-point, from different sites, remade bonds, random moves and net spins, and from the lowest neutral shapes among 120 relaxations in the learned potential PET-MAD and in another. r²SCAN+rVV10 relaxed the lowest few at each charge in the main cell of 144 sites at Γ, and HSE06, which has no dispersion here, relaxed the lowest few of those, and each charge's shape at the next. r²SCAN+rVV10 also tried HSE06's lowest. rev-vdW-DF2 relaxed only r²SCAN+rVV10's lowest, or failing that HSE06's. Each of these three functionals has its own lattice, which is held. Forces were brought under 0.025 eV/Å. The charges from −2 to +2 were tried. The screened hybrid is a single point on HSE06's structure. It is r²SCAN with a share of exact exchange that follows the sheet's calculated screening, from 15% at short range to 100% at long range. Spin–orbit coupling is only in the values that name it, which are single points with any moment along the normal. Each listed charge's lowest state in the main cell was tested by our DFT code's search for lower electronic states. A charged cell is corrected to a lone defect by our own form of the dielectric-slab correction (after Komsa and others, Phys. Rev. X 4, 031044), with r²SCAN+rVV10's static polarisabilities and the far atoms' potentials.", "lab_check_and_known_error": "This kind missed its lab check for levels, sites and ionisation energies, and passed it for the type of doping. The levels were measured by tunnelling in Mo and W dichalcogenides on substrates, while these sheets are free, and are themselves uncertain by 0.1 to 0.35 eV. With spin–orbit shifts added, HSE06's one-electron levels missed 21 measured depths by 0.30 eV on average (14% of the gap, against a mark of 10%), mostly by being shallower, and ordered 87% of clearly different pairs rightly. Its charge transition levels missed 12 by 0.29 eV (15%), the screened hybrid's by 0.27 (14%), and both ordered only 55% rightly. HSE06 had the measured type of doping in 24 of 26 cases, and the site, shape or spin in 10 of 14, some of them measured on thicker crystals, and two hosts' ionisation energies missed by 3% on average. Before doubtful measurements were set aside those were 25 of 29, 10 of 15 and, for three hosts, 6%. No formation energy was checked against a measurement. In r²SCAN+rVV10, and mostly in Mo and W dichalcogenides, a cell about twice as large moved formation energies and levels by 0.02 eV on average (under 1% of the mean energy or gap), though a shallow carrier's can move by 0.2. In that functional VASP repeated 49 formation energies to 0.02 eV on average (0.7% of their mean size), and 99 levels to under 0.01 eV (0.3% of the gap). In 59 cases from across this kind, a search with three times the starts found an HSE06 state that was over 0.1 eV lower (4% of a typical gap) at 10 of 195 charges, by up to 0.85 eV, though at none in a Mo or W dichalcogenide.", "definitions": "A defect counts as named while its guests stay near their sites and no other atom leaves its own by most of a bond. Other defects of the same atoms, such as swaps, weren't searched in full. Charge transition levels are thermodynamic, between the lowest shapes and spins found at each charge, and include the weakly screened energy of charging a sheet in vacuum. Of the band gaps, only the screened hybrid's and G₀W₀'s have that energy too, so a level just beyond another method's edge (a negative depth) can be inside a free sheet's gap. The screened hybrid's depths can be a few tenths of an eV too large, as its gap is mostly wider than G₀W₀'s and lacks spin–orbit coupling. A substrate or a dielectric would narrow the gap, and make donors and acceptors shallower. A carrier spreads over the cell if its mean weight on the outer half of the atoms is over 60% of that on all. A charge that is only such a carrier isn't counted, and a method that doesn't hold a charge has no value for its levels. A defect that is positive at mid-gap acts as a donor, and one that is negative as an acceptor, while a neutral one may still be a deep trap. There two charges are given where a level lies within 0.1 eV, and a neutral defect's spread carrier counts as given up. The screening length is 2π times the in-plane polarisability. One-electron levels are Kohn–Sham eigenvalues above that method's valence band, aligned by the far atoms with no charge correction. They're among the ten bands on either side of the last filled one, less those that spread over the cell. Without spin or spin–orbit coupling each holds two electrons. HSE06's solid reservoirs have r²SCAN+rVV10's cells, which are scaled to its own minimum unless they hold layers, chains or molecules. In a limit that is rich in one of the host's elements, the monolayer sets the other's, and no further compound is considered. A method in which the monolayer is unstable against its elements has no such limits. Heights count from the bent sheet, and nearest atoms are in Å from the defect's middle, with z along the normal. Moments are Hirshfeld's. A small v is a vacancy.", "notes": ["In HSE06 the charge -2 is stable over less than 0.15 eV, which is within the method's error."], "host_values": {"lattice_constants_Å": {"HSE06": [3.598], "r²SCAN+rVV10": [3.577], "rev-vdW-DF2": [3.61]}, "bonds_in_HSE06_Å": {"Ga–S": [2.33], "Ga–Ga": [2.46]}, "band_gap_eV": {"HSE06": 3.24, "screened hybrid": 4.29, "r²SCAN+rVV10": 2.81, "rev-vdW-DF2": 2.43, "r²SCAN+rVV10 with spin–orbit coupling": 2.8, "G₀W₀ from r²SCAN, on HSE06's structure": 4.25}, "valence_band_from_the_vacuum_eV": {"HSE06": -6.78, "screened hybrid": -7.34, "r²SCAN+rVV10": -6.49, "rev-vdW-DF2": -6.45, "r²SCAN+rVV10 with spin–orbit coupling": -6.49}, "static_screening_length_in_r²SCAN+rVV10_Å": 32.8, "carriers_trapped_by_the_perfect_sheet": {"about": "In the same cells and methods, the sheet with no defect was searched for a pair of holes or of electrons that traps itself, from joined atoms and broken bonds, and in HSE06 for a single carrier, from a few distortions. A positive depth means that they are lower trapped than in the band, and a negative one that the state is metastable. No barrier to trapping was calculated, and none of this was checked against a measurement.", "states": [{"carriers": "two electrons", "structure_in_HSE06": "Of the host's atoms, these have drawn together: Ga–Ga from 4.36 to 2.71 Å. Of the host's atoms, these have drawn apart: Ga–S from 2.33 to 3.26 Å and Ga–S from 2.33 to 3.27 Å.", "transition": "(0/-2)", "below_the_conduction_band_eV": {"HSE06": -0.64, "screened hybrid": -0.13, "r²SCAN+rVV10": -0.77}}, {"carriers": "a hole", "structure_in_HSE06": "No bond is made or broken. The largest moment is 0.12 μB, on Ga.", "transition": "(+1/0)", "above_the_valence_band_eV": {"HSE06": -0.27, "screened hybrid": 0.25}}, {"carriers": "two holes", "structure_in_HSE06": "Of the host's atoms, these have drawn apart: Ga–Ga from 2.46 to 4.32 Å.", "transition": "(+2/0)", "above_the_valence_band_eV": {"HSE06": -0.43, "screened hybrid": 0.01, "r²SCAN+rVV10": -0.83}}]}, "formation_energy_eV_per_formula_unit": {"HSE06": -1.55, "r²SCAN+rVV10": -1.46, "rev-vdW-DF2": -1.28}}, "formation_energy_when_neutral_eV": {"from solid As (R-3m) and solid Ga (Cmce)": {"HSE06": 2.76, "r²SCAN+rVV10": 2.81, "rev-vdW-DF2": 2.49}, "on the two limits": "They are lower bounds, since a guest's own compounds with the host's elements may form first, which can raise them by several eV.", "Ga-rich, with As from solid As (R-3m)": {"HSE06": 2.76, "r²SCAN+rVV10": 2.81, "rev-vdW-DF2": 2.49}, "S-rich, with As from solid As (R-3m)": {"HSE06": 1.21, "r²SCAN+rVV10": 1.35, "rev-vdW-DF2": 1.21}}, "charge_with_the_Fermi_level_at_mid_gap": {"HSE06": "0", "screened hybrid": "0", "r²SCAN+rVV10": "0", "rev-vdW-DF2": "0"}, "charges_stable_within_the_gap": {"HSE06": [2, 1, 0, -1, -2], "screened hybrid": [2, 1, 0, -1, -2]}, "charge_transition_levels": [{"transition": "(+2/+1)", "from_the_vacuum_eV": {"HSE06": -6.46, "screened hybrid": -6.6, "r²SCAN+rVV10": -6.56, "rev-vdW-DF2": -6.64, "r²SCAN+rVV10 with spin–orbit coupling": -6.56}, "above_the_valence_band_eV": {"HSE06": 0.32, "screened hybrid": 0.74, "r²SCAN+rVV10": -0.06, "rev-vdW-DF2": -0.2, "r²SCAN+rVV10 with spin–orbit coupling": -0.07}, "below_the_conduction_band_eV": {"HSE06": 2.92, "screened hybrid": 3.56, "r²SCAN+rVV10": 2.87, "rev-vdW-DF2": 2.62, "r²SCAN+rVV10 with spin–orbit coupling": 2.87}}, {"transition": "(+1/0)", "from_the_vacuum_eV": {"HSE06": -5.96, "screened hybrid": -5.99, "r²SCAN+rVV10": -5.92, "rev-vdW-DF2": -6.06, "r²SCAN+rVV10 with spin–orbit coupling": -5.92}, "above_the_valence_band_eV": {"HSE06": 0.81, "screened hybrid": 1.35, "r²SCAN+rVV10": 0.57, "rev-vdW-DF2": 0.39, "r²SCAN+rVV10 with spin–orbit coupling": 0.57}, "below_the_conduction_band_eV": {"HSE06": 2.42, "screened hybrid": 2.94, "r²SCAN+rVV10": 2.23, "rev-vdW-DF2": 2.04, "r²SCAN+rVV10 with spin–orbit coupling": 2.23}}, {"transition": "(0/-1)", "from_the_vacuum_eV": {"HSE06": -4.17, "screened hybrid": -4.26, "r²SCAN+rVV10": -4.24, "rev-vdW-DF2": -4.32, "r²SCAN+rVV10 with spin–orbit coupling": -4.24}, "above_the_valence_band_eV": {"HSE06": 2.61, "screened hybrid": 3.07, "r²SCAN+rVV10": 2.25, "rev-vdW-DF2": 2.13, "r²SCAN+rVV10 with spin–orbit coupling": 2.25}, "below_the_conduction_band_eV": {"HSE06": 0.63, "screened hybrid": 1.22, "r²SCAN+rVV10": 0.55, "rev-vdW-DF2": 0.3, "r²SCAN+rVV10 with spin–orbit coupling": 0.55}}, {"transition": "(-1/-2)", "from_the_vacuum_eV": {"HSE06": -3.63, "screened hybrid": -3.63, "r²SCAN+rVV10": -3.59, "rev-vdW-DF2": -3.74, "r²SCAN+rVV10 with spin–orbit coupling": -3.59}, "above_the_valence_band_eV": {"HSE06": 3.15, "screened hybrid": 3.71, "r²SCAN+rVV10": 2.91, "rev-vdW-DF2": 2.7, "r²SCAN+rVV10 with spin–orbit coupling": 2.9}, "below_the_conduction_band_eV": {"HSE06": 0.09, "screened hybrid": 0.58, "r²SCAN+rVV10": -0.1, "rev-vdW-DF2": -0.27, "r²SCAN+rVV10 with spin–orbit coupling": -0.1}}], "agreement_of_the_methods": "HSE06, r²SCAN+rVV10 and rev-vdW-DF2 agree on the sign of the formation energy from the elements, and span 0.32 eV, or 11% of the largest. HSE06, screened hybrid, r²SCAN+rVV10 and rev-vdW-DF2 agree on its charge at mid-gap. From the vacuum, the 4 functionals' (+2/+1) levels span 0.18 eV, or 6% of HSE06's gap. From the vacuum, the 4 functionals' (+1/0) levels span 0.14 eV, or 4% of HSE06's gap. From the vacuum, the 4 functionals' (0/-1) levels span 0.15 eV, or 5% of HSE06's gap. From the vacuum, the 4 functionals' (-1/-2) levels span 0.15 eV, or 5% of HSE06's gap.", "states": [{"charge": 2, "method": "HSE06", "net_spin_μB": 0, "structure": "One As lies 0.06 Å inwards from a site of Ga, with 3 S at 2.25 Å and 1 Ga at 2.80 Å.", "Bader_charges_e": ["As +0.76"], "one_electron_levels_in_the_gap_eV": {"HSE06": ["2.07: empty, 56% on S, 27% on Ga, 17% on As", "2.62 (×2): empty, 42% on S, 31% on Ga, 27% on As", "2.99: empty, 57% on Ga, 41% on S", "3.14 (×2): empty, 60% on Ga, 37% on S"], "r²SCAN+rVV10 with spin–orbit coupling": ["1.47 (×2): empty", "2.00 (×2): empty", "2.05 (×2): empty", "2.53 (×2): empty", "2.65 (×4): empty", "2.78 (×2): empty"]}, "charge_correction_eV": 3.13, "nearest_atoms": ["As 0.00 0.00 1.08", "S -1.71 -0.99 2.16", "S 0.00 1.97 2.16", "S 1.71 -0.99 2.16", "Ga 0.00 0.00 -1.72"]}, {"charge": 1, "method": "HSE06", "net_spin_μB": 1, "structure": "One As lies 0.08 Å inwards from a site of Ga, with 3 S at 2.26 (×2) and 2.67 Å and 1 Ga at 2.60 Å.", "largest_moments_μB": ["S 0.40", "As 0.25", "Ga 0.10"], "Bader_charges_e": ["As +0.52"], "one_electron_levels_in_the_gap_eV": {"HSE06": ["0.51: up, filled, 55% on S, 27% on As, 18% on Ga", "2.72: up, empty, 46% on S, 30% on Ga, 24% on As", "2.79: up, empty, 40% on S, 34% on Ga, 26% on As", "1.82: down, empty, 58% on S, 21% on As, 21% on Ga", "2.83: down, empty, 45% on S, 33% on Ga, 22% on As", "2.87: down, empty, 40% on S, 38% on Ga, 23% on As"], "r²SCAN+rVV10 with spin–orbit coupling": ["0.48: filled", "1.32: empty", "2.14: empty", "2.21: empty", "2.26: empty", "2.31: empty"]}, "charge_correction_eV": 0.79, "nearest_atoms": ["As 0.00 0.00 1.11", "S -1.71 -1.06 2.13", "S 1.71 -1.06 2.13", "Ga 0.00 -0.14 -1.48", "S 0.00 2.27 2.51"]}, {"charge": 0, "method": "HSE06", "net_spin_μB": 0, "structure": "One As lies 0.17 Å inwards from a site of Ga, with 2 S at 2.28 Å and 1 Ga at 2.49 Å. From it, that site's other neighbours are 1 S at 3.14 Å. The sheet bends by 0.2 Å across the cell.", "Bader_charges_e": ["As +0.41"], "one_electron_levels_in_the_gap_eV": {"HSE06": ["0.04: filled, 64% on S, 36% on Ga", "0.09: filled, 65% on S, 35% on Ga", "0.64: filled, 64% on S, 19% on As, 16% on Ga", "3.00: empty, 39% on Ga, 39% on S, 22% on As", "3.05: empty, 43% on S, 41% on Ga, 16% on As"], "r²SCAN+rVV10 with spin–orbit coupling": ["0.08 (×2): filled", "0.71 (×2): filled", "2.44 (×2): empty", "2.53 (×2): empty"]}, "nearest_atoms": ["As 0.00 0.00 1.07", "S -1.70 -1.12 2.10", "S 1.69 -1.13 2.10", "Ga 0.00 -0.28 -1.41", "S 0.00 2.53 2.93", "Ga 1.67 3.12 1.54", "Ga -1.67 3.12 1.54", "Ga 3.59 0.01 1.19", "Ga -3.60 0.01 1.19"], "next_states_found": [{"higher_by_eV": {"HSE06": 0.05}, "net_spin_μB": 0, "structure": "One As lies 0.55 Å inwards and 1.09 Å sideways from a site of Ga, with 2 S at 2.27 Å and 1 Ga at 2.45 Å. From it, that site's other neighbours are 1 S at 3.59 Å."}]}, {"charge": -1, "method": "HSE06", "net_spin_μB": 1, "structure": "One As lies 0.34 Å inwards and 0.39 Å sideways from a site of Ga, with 1 S at 2.28 Å and 1 Ga at 2.42 Å. From it, that site's other neighbours are 2 S at 2.87 and 3.11 Å. The sheet bends by 0.2 Å across the cell.", "largest_moments_μB": ["As 0.46", "S 0.23"], "Bader_charges_e": ["As +0.11"], "one_electron_levels_in_the_gap_eV": {"HSE06": ["0.12 (×2): up, filled, 64% on S, 36% on Ga", "0.79: up, filled, 63% on S, 19% on As, 18% on Ga", "1.29: up, filled, 42% on S, 40% on As, 18% on Ga", "0.04: down, filled, 64% on S, 35% on Ga", "0.14 (×2): down, filled, 64% on S, 36% on Ga", "0.88: down, filled, 61% on S, 21% on As, 18% on Ga", "2.65: down, empty, 38% on S, 36% on As, 26% on Ga"], "r²SCAN+rVV10 with spin–orbit coupling": ["0.03: filled", "0.12 (×4): filled", "0.86: filled", "0.92: filled", "1.28: filled", "2.19: empty"]}, "charge_correction_eV": 0.79, "nearest_atoms": ["As 0.00 0.00 0.93", "S -1.44 -1.34 2.09", "S 2.08 -1.36 2.36", "Ga 0.18 -0.46 -1.44", "S 0.30 2.34 2.96", "Ga -1.35 2.84 1.51", "Ga -3.29 -0.26 1.16", "Ga 3.80 -0.30 1.33", "Ga 1.96 2.87 1.55", "Ga 2.10 -3.32 1.22", "S 0.30 1.78 -2.18"]}, {"charge": -2, "method": "HSE06", "net_spin_μB": 0, "structure": "One As lies 0.48 Å inwards and 0.60 Å sideways from a site of Ga, with 1 S at 2.31 Å and 2 Ga at 2.36 and 2.85 Å. From it, that site's other neighbours are 2 S at 3.14 and 3.47 Å. The sheet bends by 0.2 Å across the cell.", "Bader_charges_e": ["As -0.20"], "one_electron_levels_in_the_gap_eV": {"HSE06": ["0.06 (×3): filled, 64% on S, 34% on Ga", "0.10: filled, 67% on S, 30% on Ga", "0.20: filled, 66% on S, 33% on Ga", "0.25: filled, 70% on S, 29% on Ga", "1.04: filled, 60% on S, 20% on As, 20% on Ga", "1.53: filled, 43% on As, 33% on S, 24% on Ga"], "r²SCAN+rVV10 with spin–orbit coupling": ["0.05 (×4): filled", "0.08 (×2): filled", "0.14 (×2): filled", "0.21 (×2): filled", "0.33 (×2): filled", "1.09 (×2): filled", "1.48 (×2): filled"]}, "charge_correction_eV": 3.14, "nearest_atoms": ["As 0.00 0.00 0.80", "S -1.25 -1.45 2.08", "Ga 0.22 -0.56 -1.49", "S 2.38 -1.66 2.69", "Ga -1.20 2.51 1.42", "S 0.40 2.21 2.99", "Ga -3.10 -0.45 1.13", "Ga 3.85 -0.53 1.46", "Ga 2.06 2.66 1.57", "Ga -1.32 2.67 -1.05", "S 0.43 1.67 -2.26", "Ga 2.24 -3.44 1.35", "Ga -1.33 -3.53 1.08"]}], "lowest_neutral_shapes_of_the_search": [{"method": "r²SCAN+rVV10, roughly, in the small cell", "above_the_lowest_eV": 0.0, "net_spin_μB": 0, "structure": "One As lies 0.21 Å inwards and 0.08 Å sideways from a site of Ga, with 2 S at 2.29 Å and 1 Ga at 2.47 Å. From it, that site's other neighbours are 1 S at 3.09 Å. The sheet bends by 0.2 Å across the cell."}, {"method": "r²SCAN+rVV10, roughly, in the small cell", "above_the_lowest_eV": 0.03, "net_spin_μB": 0, "structure": "One As lies 0.54 Å inwards and 1.07 Å sideways from a site of Ga, with 2 S at 2.28 Å and 1 Ga at 2.43 Å. From it, that site's other neighbours are 1 S at 3.52 Å."}, {"method": "r²SCAN+rVV10, roughly, in the small cell", "above_the_lowest_eV": 0.31, "net_spin_μB": 0, "structure": "One As lies 0.36 Å outwards and 0.06 Å sideways from a site of Ga, with 3 S at 2.38, 2.48 and 2.55 Å and 1 Ga at 2.65 Å."}], "run_times": ["r²SCAN+rVV10 single point in our DFT code (48 atoms): 14 s on 4 vCPUs (AMD EPYC).", "r²SCAN+rVV10 rough relaxations of the search, up to eight in turn, in our DFT code, 17 runs (48 atoms): 40 to 844 s each on 4 vCPUs (AMD EPYC 9755).", "relaxations with a learned potential, and not DFT (48 atoms): 2 s on one shared H100.", "relaxations with the learned potential PET-MAD, and not DFT (48 atoms): 101 s on 16 vCPUs (AMD EPYC).", "r²SCAN+rVV10 single point in our DFT code, 7 runs (144 atoms): 38 to 190 s each on 16 vCPUs (AMD EPYC, AMD EPYC 9755, Intel Xeon 6975P-C).", "r²SCAN+rVV10 relaxation in our DFT code, 8 runs (144 atoms): 155 to 368 s each on 16 vCPUs (AMD EPYC 9755, Intel Xeon 6975P-C).", "HSE06 single point in our DFT code (144 atoms): 14 s on one H200.", "HSE06 relaxation in our DFT code, 15 runs (144 atoms): 13 to 35 s each on one H100.", "HSE06 search for a lower electronic state in our DFT code, 6 runs (144 atoms): 32 to 44 s each on one H100.", "r²SCAN+rVV10 search for a lower electronic state in our DFT code, 6 runs (144 atoms): 207 to 446 s each on 16 vCPUs (AMD EPYC 9755, Intel Xeon 6975P-C, Intel Xeon Platinum 8488C).", "screened hybrid single point in our DFT code (144 atoms): 35 s on one H200.", "screened hybrid single point with a search for a lower electronic state in our DFT code, 5 runs (144 atoms): 56 to 111 s each on one H100.", "rev-vdW-DF2 single point in our DFT code (144 atoms): 43 s on 16 vCPUs (AMD EPYC).", "rev-vdW-DF2 relaxation with a search for a lower electronic state in our DFT code, 5 runs (144 atoms): 157 to 431 s each on 16 vCPUs (AMD EPYC 9755, Intel Xeon 6975P-C).", "r²SCAN+rVV10 spin–orbit single point in our DFT code (144 atoms): 12 s on one H200.", "r²SCAN+rVV10 spin–orbit single point with a search for a lower electronic state in our DFT code, 5 runs (144 atoms): 14 to 37 s each on one H100."]}